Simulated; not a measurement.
{"formula": "Mg4Te3S", "space_group": "Pmn2_1", "property": "refractive index and optical absorption", "method": {"name": "r²SCAN+rVV10 by independent particles, moved to HSE06's gap, without excitons, local fields, phonons or spin–orbit coupling", "program": "dft", "known_error": "In our tests on 54 crystals with direct gaps over 1.2 eV, it missed the refractive index measured below the gap by 3% on average, while Abbe numbers were about a quarter too high, and absorption near the edge was often only half the measured."}, "notes": ["The onsets share the error of HSE06's gap. In our tests on 150 semiconductors to which it gave 1 to 4 eV, HSE06 missed the measured gap by 0.3 eV on average, and was up to about 1 eV too narrow in ionic ones.", "The remaining notes are on the crystal's structure and ground state.", "The gap in r²SCAN+rVV10 is typically 20 to 30% too narrow, by our tests.", "With spin–orbit coupling a gap in r²SCAN+rVV10 is usually too narrow, so it needn't be nearer the real one than the gap without."], "caution": "Some of these results are doubtful; see the notes after them.", "values": {"refractive_index_at_long_wavelengths": 2.23, "electronic_permittivity": 4.98, "refractive_index_at_589_nm": 2.35, "refractive_index_at_589_nm_by_polarisation": {"along a": 2.34, "along b": 2.35, "along c": 2.37}, "birefringence_at_long_wavelengths": 0.025, "birefringence_at_589_nm": 0.034, "abbe_number": 14, "onset_of_direct_absorption_at_1_per_μm_eV": 3.44, "onset_above_band_gap_eV": 0.1, "onset_of_direct_absorption_at_10_per_μm_eV": 4.28, "direct_absorption_at_589_nm_per_μm": 0, "efficiency_of_an_ideal_solar_cell_0.5_μm_thick_by_direct_absorption_percent": 1.5}, "structure": {"cell": {"a": 8.837, "b": 7.648, "c": 7.172}, "sites": [["Mg", "2a", 0, 0.1335, 0], ["Mg", "2a", 0, 0.8259, 0.4546], ["Mg", "4b", 0.2308, 0.6783, 0.0009], ["Te", "2a", 0, 0.1581, 0.6114], ["Te", "4b", 0.2481, 0.3301, 0.1127], ["S", "2a", 0, 0.8285, 0.1112]], "relaxed_in": "r²SCAN+rVV10", "starting_structure": "a calculated one from the Alexandria database"}, "ground_state": {"method": "r²SCAN+rVV10", "program": "dft", "energy_above_hull_meV_per_atom": 28, "magnetic_order": "none"}, "notes_on_the_results": {"notes": ["Every transition is moved up by 0.27 eV, which makes the least direct gap 3.35 eV, as in HSE06. That is also its band gap, to within 0.02 eV.", "The transition across r²SCAN+rVV10's least direct gap, at Γ, is allowed: its Kane energy 2|p|²/m is 2.29 eV, as a mean over polarisations (6.9 along a, 0.00 along b and 0.00 along c). Another strong transition lies only 0.08 eV higher, and isn't counted.", "The polarisations' onsets lie close together: their spread, from where one reaches 1 per μm to where all do, is 0.05 eV.", "Up to 10 eV, the mean ε₂, smoothed, has a peak of 12 at 5.3 eV.", "Spin–orbit coupling, which is left out, narrows the least direct gap by 0.22 eV, and may move the onsets by as much.", "The remaining notes are on the crystal's structure and ground state.", "Learned potentials relaxed some other structures of this formula and put them higher, and DFT didn't calculate them, so one may still be lower."]}, "run_times": {"this_property": ["HSE06 single point with band energies (16 atoms, 3×3×3 k-mesh, bands at 3 k-points): 40 s on 16 vCPUs (AMD EPYC).", "r²SCAN+rVV10 single point with independent-particle optics, 2 runs (16 atoms, 36 k-points): 50 s (1 k-point for the optics, 36 empty bands) and 9.8 min (85 empty bands) on 4 vCPUs (AMD EPYC).", "Together these used 53 vCPU-minutes."]}}